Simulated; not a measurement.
{"formula": "CaHg2", "space_group": "P6/mmm", "property": "surface energy and work function", "of": {"face": "(1 0 -1 1)", "termination": "Hg, with Ca at 0.46 Å beneath it as cut"}, "method": {"name": "r²SCAN on a slab", "program": "dft", "known_error": "In our r²SCAN tests, work functions were 0.2 eV too low on average and up to 0.7 (37 faces of 16 crystals), and five elements' mean surface energies within 21% of measurement; compounds' are untested."}, "notes": ["The surface stress is rough: in our test on one face of a metal, it went from 0.8 to 1.9 N/m with the mesh and the thickness.", "The cut breaks 21.8 Ca–Hg (3.37 Å), 3.6 Ca–Ca (3.58 Å) and 3.6 Hg–Hg (2.85 Å) bonds per nm², for the two new faces together.", "The slab is bare and stoichiometric. A learned potential (PET-OMat) chose its cut and starting positions, from which r²SCAN relaxed it. A reconstruction may have been missed, and no other thickness was tried.", "The values leave out spin–orbit coupling."], "values": {"surface_energy_J_per_m2": 0.62, "work_function_eV": 3.32, "tensile_surface_stress_averaged_over_directions_N_per_m": 0.4, "outer_atoms_move_out_from_slab_middle_A": {"Hg": -0.15}}, "structure": {"cell": {"a": 4.94, "c": 3.576}, "sites": [["Ca", "1a", 0, 0, 0], ["Hg", "2d", "1/3", "2/3", 0.5]], "relaxed_in": "r²SCAN", "starting_structure": "a calculated one from the Materials Project", "slab": {"atoms": 18, "thickness_A": 16.5, "surface_cell": {"a": 4.94, "b": 6.1, "gamma": 66.1}}}, "ground_state": {"method": "r²SCAN", "program": "dft", "energy_above_hull_meV_per_atom": 0, "magnetic_order": "none"}, "run_times": {"this_property": ["The learned potential PET-OMat, first guess at the structure, which DFT may not use (3 atoms): 9 s on 4 vCPUs (AMD EPYC).", "The learned potential PET-OMat, screening and relaxations of candidate slabs, 3 runs (at most 112 atoms): from 23 s (1 face) to 2.9 min (12 faces) on 16 vCPUs (AMD EPYC), summing to 3.9 min.", "r²SCAN relaxation in a fixed cell, 4 runs (cell with vacuum, 4 steps): from 13 s (12 atoms, 88 k-points) to 35 s (24 atoms, 40 k-points) on 16 vCPUs (AMD EPYC), summing to 94 s.", "r²SCAN single point, 4 runs: from 10 s (6 atoms, 1,463 k-points) to 27 s (24 atoms, 77 k-points, cell with vacuum) on 16 vCPUs (AMD EPYC), summing to 79 s.", "r²SCAN single point, 4 runs: from 10 s (3 atoms, 2,299 k-points) to 31 s (3 atoms, 2,816 k-points) on 4 vCPUs (AMD EPYC), summing to 1.7 min.", "Together these used 1.9 vCPU-hours.", "These runs were for 4 cuts of its faces together."]}}